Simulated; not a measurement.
{"what": "The least recoil energy that knocks Cl off a surface, as in sputtering and in the ion step of plasma atomic layer etching", "surface": "bare cubic TaN(100), then modified (added Cl: 8 in the cell, or 10.4 per nm²)", "kick": "It's given to the Cl atom, along the outward normal.", "series": "Other records change the material, its ending, the modifier, its coverage, the kicked atoms or the angle.", "method": "Born–Oppenheimer molecular dynamics in plane-wave PAW DFT, with r²SCAN in VASP, a cutoff of 400 eV and no dipole correction. It has a shifted 2×2 mesh, Gaussian smearing of 0.2 eV, whose free energy it follows, and the PAW files Cl, N and Ta_pv.", "search": "The kicked atoms are given one common velocity, and the rest start still, at 0 K. Velocity Verlet moves them on VASP's forces, with no thermostat and a time step that keeps each move under about 0.1 Å. As bonds stretch, the electrons are solved again from spin-polarised starts, and a lower state is taken. A trial near the threshold then goes back to about where that state became the lower. The energy that it still gains is added to the outward motion of the kicked atoms and their ligands. A trial ends once the leading atom has turned back, or has come clear, with whatever it carries, by 2.5 Å more than the covalent radii's sum and at least 4 Å, or by 0.8 Å less once it's over the whole slab and pulled by under 0.2 eV/Å. One that does neither in 1.6 ps or 700 steps, or that nears the slab's next image, counts as not leaving. One that is clear counts as leaving if it has energy to spare. That is its kinetic energy along the normal, less the binding that remains and the numerical drift of the total energy, of which a hot molecule, or one with atoms that weren't kicked, is charged only its rise's share. The binding comes from the slab and the fragment calculated apart, each neutral and as it stands. Kicks are tried until one that takes it off and one that doesn't lie within 6%. That assumes that a stronger kick never does less, which can fail where the atom runs into others or can take them with it. Where that seemed likely, a weaker kick was tried too.", "limits": "This is one site and one direction, and counts only the first flight. What leaves is taken to be neutral, and the electrons stay in their lowest state that was found. Their total spin is free to change, which a real flight may be too quick for, and would then cost more. There are no vibrations, which would spread the threshold, and no spin–orbit coupling, which would lower it for a heavy open-shell atom. It isn't the ion energy at which sputtering begins, since an ion passes on only part of its energy, and that has to be turned outwards.", "check_against_measurements": "Three thresholds in r²SCAN were checked against electron-beam damage. A threshold's largest part is the energy to free an atom, which was checked by 24 elements' cohesive energies, without zero-point or spin–orbit terms. In r²SCAN those are a mean of 0.36 eV (6%) off, and the differences between elements 0.51 eV (25%), of which 94% have the right sign. The three thresholds meet the marks that were set beforehand, and those differences miss theirs, of 20%. Neither check has a surface of this sort, so it's unchecked.", "slab": "Ta₃₂Cl₈N₃₂, over 77 Å². The slab was cut from the bulk crystal, with 4 atomic layers. The lowest 2 are held at the bulk's places. The modified layer is the lowest, in r²SCAN+rVV10 in our DFT code, of those that learned potentials proposed after 13,189 trial structures. A plasma leaves a layer that is less ordered, and often thicker. A search found a rearranged form of the unmodified surface that r²SCAN+rVV10 puts 0.93 eV a cell lower, which wasn't used. Its lattice is r²SCAN+rVV10's, from our DFT code. Its free atoms were relaxed in r²SCAN in VASP, to a largest force of 0.04 eV/Å.", "threshold_in_r²SCAN": {"eV": 5.11, "between_eV": [4.873, 5.141], "found": "where the spare energy vanishes, by interpolation", "the_Cl_leaves_just_above_it_as": "Cl", "ratio_to_the_frozen_removal_energy": 1.07}, "doubts": ["Some of these results are doubtful; see the notes after them."], "the_kicked_atoms": {"about": "In r²SCAN, before the kick. Bonds are judged by distance, up to 1.25 times the covalent radii's sum, but none is counted between a compound's cations, and only one for an H on a non-metal. Bader's charges scatter by about 0.1 e between like atoms.", "kicked_mass_Da": 35.5, "depth_of_the_Cl_under_the_highest_atom_Å": 0.0, "bonds_to_the_rest_Å": {"Cl–Ta": [2.3]}, "Bader_charges_e": {"the_kicked_Cl": -0.54, "mean_of_the_atoms_that_hold_it": {"Ta": 2.13}}, "the_slab's_moment_μB": 3.6}, "frozen_removal_energy": {"about": "The energy to take the kicked atoms far away with every atom frozen, theirs and the slab's, as single points on the r²SCAN structure. The slab and the free atoms are each neutral, and each the lowest that a few starting spins led to. The other methods start from r²SCAN's electronic states, and only rVV10 has long-range dispersion. Nothing relaxes, so it's more than a desorption energy.", "eV": {"r²SCAN": 4.75, "r²SCAN+rVV10": 4.92, "PBEsol": 4.92, "RPBE": 4.33}, "the_methods": "agree that it costs energy", "spread_eV": 0.59, "spread_%_of_r²SCAN's": 12.5, "moments_in_r²SCAN_μB": {"free Cl": 1, "the slab that is left": 1.07}, "note": "The slab that is left has 0.3 μB in PBEsol and 0.4 μB in RPBE."}, "trials_in_r²SCAN": [{"kick_eV": 4.873, "outcome": "Cl comes clear, but would fall back", "after_fs": 133, "steps_calculated": 53, "highest_rise_Å": 3.4, "binding_that_remains_eV": 0.8, "spare_eV": -0.34, "gained_by_changes_of_spin_state_eV": 0.04, "drift_of_the_total_energy_%_of_the_kick": -3.5}, {"kick_eV": 5.141, "outcome": "Cl leaves", "after_fs": 111, "steps_calculated": 63, "highest_rise_Å": 3.47, "kinetic_energy_along_the_normal_eV": 0.68, "binding_that_remains_eV": 0.7, "spare_eV": 0.05, "gained_by_changes_of_spin_state_eV": 0.07, "drift_of_the_total_energy_%_of_the_kick": -1.4}, {"kick_eV": 5.424, "outcome": "Cl leaves", "after_fs": 104, "steps_calculated": 44, "highest_rise_Å": 3.46, "binding_that_remains_eV": 0.7, "spare_eV": 0.35, "drift_of_the_total_energy_%_of_the_kick": -3.5}, {"kick_eV": 6.954, "outcome": "Cl leaves", "after_fs": 78, "steps_calculated": 41, "highest_rise_Å": 3.57, "kinetic_energy_along_the_normal_eV": 2.46, "binding_that_remains_eV": 0.68, "spare_eV": 1.87, "drift_of_the_total_energy_%_of_the_kick": -1.3}], "the_slowest_flight_that_left": {"about": "In r²SCAN, after the kick of 5.141 eV. The rise, the kinetic energy and the pull are along the normal, for the centre of mass of the kicked atoms with any ligands that hung on them, less any that have broken away. Their moment is that within the PAW spheres, which hold only part of it.", "columns": ["fs", "rise_Å", "kinetic_energy_eV", "the_cell's_potential_energy_eV", "pull_back_eV_per_Å", "moment_μB"], "rows": [[9.92, 0.52, 4.61, 0.49, 1.94, 0.0], [21.26, 1.05, 3.47, 1.52, 2.18, 0.0], [34.33, 1.57, 2.4, 2.42, 1.89, 0.0], [49.64, 2.06, 1.59, 3.07, 1.31, 0.11], [66.46, 2.52, 1.11, 3.4, 0.85, 0.23], [88.92, 3.02, 0.8, 3.54, 0.41, 0.34]], "hardest_pull_eV_per_Å": 2.22, "at_a_rise_of_Å": 0.87, "as_Cl_comes_clear": {"angle_from_the_normal_deg": 38, "kinetic_energy_of_its_sideways_motion_eV": 0.43, "kinetic_energy_of_the_slab_eV": 0.43, "largest_move_of_an_atom_of_the_slab_Å": 0.44}}, "least_energy_of_a_particle_that_could_give_the_kick": {"about": "By the kinematics of one elastic head-on collision, from the r²SCAN threshold. They hold only for one direct hit from behind the atom, as by an electron that has crossed a thin foil, and aren't thresholds for a plasma's ions.", "an_ion_eV": {"He": 14.0, "Ne": 5.52, "Ar": 5.13, "Kr": 6.11, "Xe": 7.63}, "an_electron_keV": 76.8}, "tests_of_the_method": {"The frozen removal energy in r²SCAN on a shifted 4×4 mesh": {"eV": 4.75, "difference_eV": 0.0, "difference_%": 0.0}}, "structure": {"about": "In Å, with atoms counted from 0.", "cell": [[8.774, 0.0, 0.0], [0.0, 8.774, 0.0], [0.0, 0.0, 24.2]], "symbols": ["Ta", "Ta", "Ta", "Ta", "Ta", "Ta", "Ta", "Ta", "N", "N", "N", "N", "N", "N", "N", "N", "Ta", "Ta", "Ta", "Ta", "Ta", "Ta", "Ta", "Ta", "N", "N", "N", "N", "N", "N", "N", "N", "Ta", "Ta", "Ta", "Ta", "Ta", "Ta", "Ta", "Ta", "N", "N", "N", "N", "N", "N", "N", "N", "Ta", "Ta", "Ta", "Ta", "Ta", "Ta", "Ta", "Ta", "N", "N", "N", "N", "N", "N", "N", "N", "Cl", "Cl", "Cl", "Cl", "Cl", "Cl", "Cl", "Cl"], "positions": [[2.194, 4.387, 2.0], [4.387, 6.581, 2.0], [2.194, 0.0, 2.0], [4.387, 2.194, 2.0], [6.581, 4.387, 2.0], [0.0, 6.581, 2.0], [6.581, 0.0, 2.0], [0.0, 2.194, 2.0], [4.387, 4.387, 2.0], [6.581, 6.581, 2.0], [4.387, 0.0, 2.0], [6.581, 2.194, 2.0], [0.0, 4.387, 2.0], [2.194, 6.581, 2.0], [0.0, 0.0, 2.0], [2.194, 2.194, 2.0], [4.387, 4.387, 4.194], [6.581, 6.581, 4.194], [4.387, 0.0, 4.194], [6.581, 2.194, 4.194], [0.0, 4.387, 4.194], [2.194, 6.581, 4.194], [0.0, 0.0, 4.194], [2.194, 2.194, 4.194], [6.581, 4.387, 4.194], [0.0, 6.581, 4.194], [6.581, 0.0, 4.194], [0.0, 2.194, 4.194], [2.194, 4.387, 4.194], [4.387, 6.581, 4.194], [2.194, 0.0, 4.194], [4.387, 2.194, 4.194], [6.726, 4.37, 6.459], [-0.057, 6.647, 6.74], [6.534, -0.095, 6.466], [-0.128, 2.377, 6.437], [2.34, 4.28, 6.428], [4.43, 6.737, 6.421], [2.318, -0.029, 6.44], [4.256, 2.367, 6.462], [0.169, 4.555, 6.348], [2.157, 6.538, 6.446], [0.014, 0.056, 6.442], [2.037, 2.106, 6.412], [4.523, 4.556, 6.45], [6.595, 6.537, 6.41], [4.435, 0.196, 6.435], [6.475, 2.149, 6.505], [-0.134, 4.29, 8.504], [2.048, 6.626, 8.634], [-0.016, -0.013, 8.638], [2.351, 2.265, 8.615], [4.494, 4.531, 8.662], [8.607, 6.702, 10.729], [4.456, -0.154, 8.644], [6.463, 2.195, 8.791], [2.176, 4.45, 8.574], [4.275, 6.597, 8.523], [2.221, 0.03, 8.602], [4.427, 2.22, 8.665], [6.548, 4.315, 8.568], [-0.247, 6.52, 8.768], [6.591, 0.101, 8.554], [-0.031, 2.166, 8.555], [4.555, 4.71, 10.966], [4.521, -0.251, 10.959], [6.459, 2.199, 11.072], [8.818, 9.025, 11.107], [2.37, 2.284, 10.953], [8.69, 4.306, 11.015], [-1.833, 6.68, 12.32], [10.906, 6.593, 11.15]], "held_atoms": [0, 1, 2, 3, 4, 5, 6, 7, 8, 9, 10, 11, 12, 13, 14, 15, 16, 17, 18, 19, 20, 21, 22, 23, 24, 25, 26, 27, 28, 29, 30, 31], "kicked_atoms": [70], "direction_of_the_kick": [0, 0, 1], "moves_of_over_0.2_Å_by_the_end_of_the_trial_at_5.141_eV": {"Cl 65": [0.18, -0.18, 0.02], "Cl 67": [-0.35, -0.11, 0.21], "Cl 69": [-0.34, 0.12, 0.26], "Cl 70": [1.29, 0.01, 3.47]}}, "notes_on_the_results": {"doubts": ["At 4.873 eV much binding remained where the trajectory stopped, 0.80 eV (16% of the kick). That usually means that the fragment still shares charge with the slab, which r²SCAN exaggerates. Any further loss to the slab is neglected.", "r²SCAN gives this metal's slab magnetic moments, which the real one probably lacks."]}, "run_times": ["r²SCAN relaxation in VASP (72 atoms): 1,426 s on 32 vCPUs (AMD EPYC).", "single point in VASP (r²SCAN), 8 runs (71 to 72 atoms): 709 to 2,915 s each on 32 vCPUs (AMD EPYC).", "single points of a free atom or molecule in VASP, in several spin states (r²SCAN) (1 atoms): 31 s on 16 vCPUs (AMD EPYC).", "a leg of a r²SCAN trajectory in VASP, 12 runs (72 atoms): 3,121 to 13,246 s each on 32 vCPUs (AMD EPYC, Intel Xeon).", "single points in VASP (r²SCAN, r²SCAN+rVV10, PBEsol, RPBE), 2 runs (71 to 72 atoms): 815 to 923 s each on 32 vCPUs (AMD EPYC).", "single points of a free atom or molecule in VASP, in several spin states (r²SCAN, r²SCAN+rVV10, PBEsol, RPBE) (1 atoms): 41 s on 16 vCPUs (AMD EPYC).", "r²SCAN single point in VASP, with Bader's charges by critic2 (72 atoms): 455 s on 32 vCPUs (AMD EPYC)."]}